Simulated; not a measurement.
{"formula": "SrAu3Zn2", "space_group": "Cmcm", "property": "electric field gradients and quadrupole couplings", "method": {"name": "r²SCAN", "program": "dft", "known_error": "These runs use's own PAW data, which differ from the ground state's."}, "notes": ["The gradients are for atoms at rest. Vzz is the tensor's principal value of largest size. A coupling is the size of eQVzz/h, for the isotope's tabulated quadrupole moment Q (Stone, IAEA, INDC(NDS)-0833, 2021). A site's number counts its element's sites in the structure's order.", "Spin–orbit coupling is left out, which can move the gradients at and beside Au. In our tests it moved some heavy elements' by next to nothing, and Bi's in Bi₂Se₃ by over half."], "caution": "Some of these results are doubtful; see the notes after them.", "values": {"sites": {"Sr": {"Vzz_1e21_V_per_m2": 3.79, "asymmetry": 0.26, "isotope": "87Sr", "quadrupole_coupling_size_MHz": 27.9, "highest_NQR_line_MHz": 4.63}, "Au1": {"Vzz_1e21_V_per_m2": -14.2, "asymmetry": 0.81, "Vzz_axis": "along a", "isotope": "197Au", "quadrupole_coupling_size_MHz": 188, "highest_NQR_line_MHz": 104}, "Au2": {"Vzz_1e21_V_per_m2": -20.2, "asymmetry": 0.84, "Vzz_axis": "at 32° to its shortest bond (to Zn)", "isotope": "197Au", "quadrupole_coupling_size_MHz": 267, "highest_NQR_line_MHz": 148}, "Zn": {"Vzz_1e21_V_per_m2": -2.69, "asymmetry": 0.14, "isotope": "67Zn", "quadrupole_coupling_size_MHz": 7.92, "highest_NQR_line_MHz": 2.37}}}, "structure": {"cell": {"a": 10.677, "b": 8.758, "c": 5.356}, "sites": [["Sr", "4c", 0, 0.1895, 0.25], ["Au", "4c", 0, 0.566, 0.25], ["Au", "8g", 0.1888, 0.7821, 0.25], ["Zn", "8e", 0.2888, 0, 0]], "relaxed_in": "r²SCAN", "starting_structure": "a calculated one from the Alexandria database"}, "ground_state": {"method": "r²SCAN", "program": "dft", "energy_above_hull_meV_per_atom": 6, "magnetic_order": "none"}, "notes_on_the_results": {"notes": ["By Löwdin's projections in the DFT code, Au1's d orbitals hold 9.75 electrons, and dxy + dx²−y² − (dxz + dyz)/2 − dz² is +0.02, with z along the axis of Vzz; Au2's d orbitals hold 9.76 electrons, and dxy + dx²−y² − (dxz + dyz)/2 − dz² is +0.03, with z along the axis of Vzz. These counts move charge from anions to cations, so they compare only between sites with like neighbours, and to about 0.03 electron. A positive imbalance makes Vzz more positive, but uneven p orbitals, which aren't counted, often outweigh it.", "The gradient at Au1 and Au2 is less sure than the known error says. Those of linear gold(I) were 11 to 38% too small, and those of square-planar gold(III) up to 1.9 mm/s off, most of all where the measured one is near zero.", "At Sr and Zn, a coarser mesh of k-points may change the gradient by up to a quarter, or by 0.04 × 10²¹ V/m² where it is small.", "Where the asymmetry is near 1, Vzz's sign and axis say little."]}, "run_times": {"this_property": ["r²SCAN single point with electric field gradients (12 atoms, 720 k-points): 86 s on 4 vCPUs (Intel Xeon).", "r²SCAN single point with electric field gradients on a coarser k-mesh as a check (12 atoms, 360 k-points): 22 s on 4 vCPUs (Intel Xeon).", "r²SCAN single point (12 atoms, 360 k-points): 17 s on 16 vCPUs (AMD EPYC).", "Together these used 12 vCPU-minutes."]}}